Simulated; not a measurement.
{"formula": "AgZnF5", "space_group": "P-1", "property": "lattice thermal conductivity", "of": {"temperature_K": 600}, "method": {"name": "the phonons' Boltzmann equation by relaxation times, with three-phonon and isotope scattering, and wave-like tunnelling between branches, on forces from r²SCAN", "program": "The DFT code and phono3py 4.13, with our own scripts for the force constants", "known_error": "In our tests near 300 K, some in PBEsol, crystals that were too anharmonic for this method or had imaginary modes came out at 0.3 to 4 times the measured value."}, "notes": ["The crystal is taken as perfectly ordered, and any mixing of its elements on one kind of site, as in a solid solution, would usually lower the conductivity, and greatly if their masses differ widely.", "An element's sites are numbered in the order in which the structure lists them.", "Wavevectors q are in the reciprocal axes of the conventional cell.", "The remaining notes are on the crystal's structure and ground state.", "In our tests on oxides and fluorides of Cu or Ag that is beyond divalent, the gap in r²SCAN was typically 45 to 65% narrower than HSE06's, which may itself be too wide."], "caution": "Some of these results are doubtful; see the notes after them.", "structure": {"cell": {"a": 5.007, "b": 6.095, "c": 7.124, "alpha": 100.56, "beta": 88.02, "gamma": 100.27}, "sites": [["Ag", "1a", 0, 0, 0], ["Ag", "1g", 0, 0.5, 0.5], ["Zn", "2i", 0.4795, 0.325, 0.8215], ["F", "2i", 0.2177, 1.0266, 0.7694], ["F", "2i", 0.1797, 0.46, 0.7225], ["F", "2i", 0.2612, 0.8521, 0.0979], ["F", "2i", 0.3127, 0.3729, 0.0825], ["F", "2i", 0.3344, 0.6844, 0.4324]], "relaxed_in": "r²SCAN", "starting_structure": "a calculated one from the Alexandria database"}, "values": {"conductivity_W_per_m_K": null}, "ground_state": {"method": "r²SCAN", "program": "dft", "energy_above_hull_meV_per_atom": 46, "magnetic_order": "none"}, "notes_on_the_results": {"notes": ["The conductivity isn't settled, since the fitted force constants give imaginary phonons, among them one of 20i cm⁻¹ at q = (−5/12, 1/6, 1/4) (in the Brillouin zone of P-1), with 90% of its kinetic energy on F (56% on F3 and 13% on F1), so the crystal may be unstable at 0 K in this method, though the error from the fit or the k-points can be as large in a soft mode.", "With the imaginary modes simply left out, phono3py gives 0.80 W/(m K) at 600 K, as a mean over directions, with principal values from 0.35 to 1.1. That is by relaxation times and tunnelling, and without four-phonon scattering. It may be far off, and counts as no value. In our test in DFT, five real crystals with modes of up to 110i cm⁻¹ came out at 0.3 to 1.9 times their measured conductivities.", "In its harmonic spectrum, by frozen waves, a mode at Γ or on the zone's boundary is too soft, beside the calculation's noise, to be sure of its frequency or that it's real."]}, "run_times": {"this_property": ["Drawing of randomly displaced supercells: 3 s on 4 vCPUs (Intel Xeon).", "r²SCAN single point, 140 runs: from 5 s (56 atoms, 2×2×2 k-mesh) to 47 s (70 atoms, 18 k-points) on 16 vCPUs, summing to 38 min.", "r²SCAN single point, 6 runs (42 atoms, 2×2×2 k-mesh): 28 to 35 s each on 4 vCPUs (Intel Xeon), summing to 3.2 min.", "r²SCAN DFPT permittivity and Born charges with their ground state (14 atoms, 120 k-points, further k-points of its own for the field's response): 1.9 min on 16 vCPUs (Intel Xeon).", "phono3py, harmonic phonons, after a fit of force constants to given forces (14 atoms, 567 q-points): 3.6 min on 16 vCPUs (AMD EPYC).", "phono3py, phonon Boltzmann transport by relaxation times with three-phonon scattering, after a fit of force constants to given forces (14 atoms, 567 q-points): 6.0 min on 16 vCPUs (AMD EPYC).", "Together these used 14 vCPU-hours."]}}